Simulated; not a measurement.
{"step": "CH3OH* → CH3* + OH*", "covered_by": "I*, 7 in the cell, or 6.2 a nm²", "face": "Mo(110)", "about": "Part of a network of reactions for the thermal atomic layer deposition of Mo on itself. The slab was cut from the crystal at rev-vdW-DF2's lattice (a = 3.149 Å), and is 6.7 Å thick, with its lowest 50% of atoms held. In rev-vdW-DF2's tests of this slab with Cl, CO and an adatom, a finer k-mesh than the energies' moved an energy of adsorption by up to 0.03 eV (1.5%), a wider cell (where the site was the same) by 0.02 eV (0.8%), and more held layers by 0.02 eV (0.9%), where the percentages are of those energies' mean size. ", "method": "Plane-wave PAW DFT in our DFT code. rev-vdW-DF2 made the structures and vibrations, from starts that learned potentials proposed, and r²SCAN+rVV10, optB88-vdW and RPBE are single points on those structures. optB88-vdW is close kin to rev-vdW-DF2, so their agreement shows little. RPBE has no dispersion, so it binds large fragments too weakly, to the slab and to each other. A star marks what is adsorbed. Energies are electronic, with no zero-point energy unless they say so. PET-MAD ran with D3 dispersion. The slab is Mo64, with its lowest 32 atoms held, in a cell of 1.12 nm² by 25 Å, with a dipole correction. Its k-mesh is 2×2 shifted for structures and 3×3 for energies, which are extrapolated from a Gaussian smearing of 0.2 eV. Each energy had a search for lower electronic states. rev-vdW-DF2's also tested for a magnet, and the other methods have spin only where it found one. In a bond or a structure the slab's atoms are marked (s) and the layer's (l), and z is from the slab's highest atom under the layer alone. Atoms count as bonded within 1.22 times the sum of their covalent radii plus 0.1 Å, and hollows of different stacking aren't told apart. Wavenumbers are with the slab held still, so by the reduced mass the stretch of a bond to one of its atoms is too low, by up to about half where that atom is much the lighter. The layer is held still too, so the stretch of a heavy atom's bond to one of its light atoms can be several times too low. The layer's copies are spectators, and whatever the equation names is added to them. Every structure has that same count, which stay whole on the slab but are arranged anew, and its energy is taken against the layer alone, as its own search arranged it, which needn't be the lowest way. What is added can squeeze the spectators into the rest of a small cell, which can cost more than on a wide face at this coverage. Only a metal atom that is added, bare or in a complex, may bond to spectators, and not if one of its ligands is their like. Any other bond to one counts as another species, and so as another step. Whether such a layer would form, or last at a process's temperature, isn't tested here. Each reactant and product is at its lowest found, in a cell of its own with the whole layer.", "the_layer_alone_in_rev-vdW-DF2": {"copies_by_their_bonds": {"I to 3 Mo": 6, "I to 4 Mo": 1}}, "search": "The learned potential PET-MAD began 18 scans and 40 guesses with the bonds half made, tried tops in 112 further arrangements of the spectators, and refined the lowest. DFT tried 2 of its lowest paths, and a lower one may exist. Moves between sites, of the spectators too, are taken to be faster than the step.", "known_errors": ["Against 15 barriers of small molecules on Ru, Rh, Ir and NiAl, derived from measurements (three are those of functionals that match molecular beams, one of them RPBE), the mean absolute error was 0.41 eV (46% of the mean size) in rev-vdW-DF2, 0.50 (55%) in r²SCAN+rVV10, 0.35 (39%) in optB88-vdW and 0.16 (18%) in RPBE. On average rev-vdW-DF2 put the 7 from the gas 0.56 eV (77%) too low, the 5 splittings on the surface 0.29 eV (31%) too low and the 3 recombinations 0.28 eV (22%) too high. In rev-vdW-DF2, 29 differences between them of over 0.2 eV (0.87 on average) were 58% off, and 86% had the right sign. So rev-vdW-DF2 missed our pass mark (0.2 eV and 25%, with differences under 50% off and 85% right in sign). RPBE met it. Trends between faces are barely tested. No measured case had a halogen, a precursor or a large ligand, or was on Mo or a silicide.", "That check is of clean faces. Among spectators only two values were checked, water's binding among O on Ru and CO's barrier to burning among O on Rh (with 0.44 of a layer, against the measured 0.5), and the mean absolute error was 0.18 eV (20% of the mean size) in rev-vdW-DF2, 0.33 (37%) in r²SCAN+rVV10, 0.18 (21%) in optB88-vdW and 0.27 (30%) in RPBE. These are too few for a pass.", "A lower arrangement may exist. A fragment that is no step's reactant has seldom had such a start.", "Of 161 random states and tops on covered faces, a search twice as long from another seed found one lower by over 0.1 eV for 29 (18%), by 1.12 eV at most, and only a higher one for 25. It found one for 1 of the 2 that had none.", "In 14 random cases with no spin in the narrower cells, VASP's r²SCAN+rVV10 gave the saddles' heights over their two ends within 0.008 eV of this program's on average (1.0% of their mean size), and 0.04 eV at worst."], "outcome": "On the lowest proposed path DFT couldn't converge this step's saddle, so the barrier is only an estimate, which may be too high or too low. The top is no stationary point: DFT relaxed it with its reacting coordinates held where PET-MAD's path was highest, and with springs on any other bond within the adsorbate that was about to part. ", "top_above_the_reactants_eV": {"clean": {"rev-vdW-DF2": 1.03, "r²SCAN+rVV10": 1.15, "optB88-vdW": 1.02, "RPBE": 1.25}}, "top_above_the_free_molecule_eV": {"clean": {"rev-vdW-DF2": 0.19, "r²SCAN+rVV10": 0.19, "optB88-vdW": 0.15, "RPBE": 0.98}}, "top_above_the_products_eV": {"clean": {"rev-vdW-DF2": 2.99, "r²SCAN+rVV10": 3.33, "optB88-vdW": 2.93, "RPBE": 2.82}}, "reaction_energy_eV": {"covered": {"rev-vdW-DF2": -1.21, "r²SCAN+rVV10": -1.33, "optB88-vdW": -1.17, "RPBE": -0.87, "range": "0.46 eV, 40% of their mean size (0.16 eV without RPBE)", "signs": "agree"}, "clean": {"rev-vdW-DF2": -1.97, "r²SCAN+rVV10": -2.18, "optB88-vdW": -1.91, "RPBE": -1.57}}, "in_rev-vdW-DF2": {"apart": {"CH3OH*": "O to 1 Mo", "CH3*": "C to 3 Mo", "OH*": "O to 3 Mo"}, "at_the_top": {"bonds_to_the_slab_Å": {"O5–Mo(s)": [2.15, 2.23]}, "own_bonds_Å": {"C1–H2": 1.09, "C1–H3": 1.09, "C1–H4": 1.09, "O5–H6": 0.98}, "bader_charge_e": -0.47, "bader_charges_e": {"C1": -0.03, "H2": 0.04, "H3": 0.04, "H4": 0.03, "O5": -1.08, "H6": 0.53}, "work_function_eV": {"the_layer_alone": 4.12, "with_it": 4.06}, "moment_of_the_cell_μB": 0.58, "wavenumbers_cm-1": "325i 68 90 141 178 248 321 487 496 625 764 828 1356 1358 3017 3182 3202 3399", "to_the_nearest_spectators_Å": ["H6–I(l) 2.99", "H3–I(l) 3.03", "H3–I(l) 3.18"], "structure_Å": "C1 0.00 0.00 3.73; H2 0.02 1.05 4.01; H3 0.94 -0.52 3.56; H4 -0.89 -0.59 3.96; O5 -0.45 0.28 1.62; H6 -1.38 0.12 1.88; Mo(s) -0.68 1.81 0.01; Mo(s) 0.23 -0.75 -0.14; I(l) -3.97 -1.35 2.22; I(l) 3.04 1.19 2.22; I(l) 2.95 -2.61 2.25"}}, "notes": ["In RPBE the reactant lies above the free molecule at this structure, so barriers and rates from that state mean little there."], "run_times": ["a search for a fragment's layers with the learned potential PET-MAD (74 atoms): 528 s on 16 vCPUs (AMD EPYC).", "anneals by molecular dynamics, and relaxations with a learned potential, and not DFT (71 atoms): 73 s on one shared H100.", "relaxations with a learned potential, and not DFT (71 atoms): 1 s on one shared H100.", "rev-vdW-DF2 relaxation of a slab in our DFT code, 4 runs (71 atoms): 49 to 97 s each on 16 vCPUs (AMD EPYC).", "rev-vdW-DF2 single point on a slab in our DFT code, with a search for lower electronic states, 5 runs (71 to 77 atoms): 24 to 847 s each on 16 vCPUs (AMD EPYC, Intel Xeon).", "a search for a fragment's poses with the learned potential PET-MAD (70 atoms): 112 s on 16 vCPUs (AMD EPYC).", "a search for a step's saddles with the learned potential PET-MAD, 2 runs (70 to 77 atoms): 973 to 1,544 s each on 16 vCPUs (AMD EPYC).", "a search for a fragment's poses among spectators with the learned potential PET-MAD (77 atoms): 265 s on 16 vCPUs (AMD EPYC).", "rev-vdW-DF2 search for a saddle and its ends in our DFT code, with the learned potential PET-MAD choosing the steps, 2 runs (77 atoms): 12,899 to 14,123 s each on 16 vCPUs (Intel Xeon).", "r²SCAN+rVV10 single point on a slab in our DFT code, with a search for lower electronic states, 3 runs (71 to 77 atoms): 271 to 1,208 s each on 16 vCPUs (AMD EPYC, Intel Xeon).", "optB88-vdW single point on a slab in our DFT code, with a search for lower electronic states, 3 runs (71 to 77 atoms): 50 to 387 s each on 16 vCPUs (AMD EPYC, Intel Xeon).", "RPBE single point on a slab in our DFT code, with a search for lower electronic states, 3 runs (71 to 77 atoms): 38 to 361 s each on 16 vCPUs (AMD EPYC, Intel Xeon).", "rev-vdW-DF2 force constants of an adsorbate by finite differences in our DFT code, 2 runs (77 atoms): 1,390 to 2,502 s each on 16 vCPUs (Intel Xeon)."]}